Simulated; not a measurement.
{"film": "Rh", "face": "Rh(111)", "precursor": "Rh(CH2CHCHCH2)Cp", "co_reactants": ["O2", "NH3"], "abbreviations": {"CpH": "cyclopentadiene, C5H6", "Cp": "cyclopentadienyl, C5H5"}, "about": "A calculated cycle of thermal atomic layer deposition (ALD), in growth on one face of the film itself, so it says nothing of nucleation on another material. Its values are calculated, and use a measurement only where they say so. The precursor and the process may never have been tried, and volatility wasn't calculated. * marks an adsorbed species, (g) a gas and (s) a solid. Formulas show which atoms are joined, and no multiple bonds.", "caveat": "In rev-vdW-DF2's tests of this slab with Cl, CO and an adatom, a finer k-mesh than the energies' moved an energy of adsorption by up to 0.01 eV (0.6%), a wider cell (where the site was the same) by 0.04 eV (2.1%), and more held layers by 0.06 eV (3.0%), where the percentages are of those energies' mean size. The clean slab has no moment in rev-vdW-DF2, but r²SCAN+rVV10 has a magnetic state that is 3 meV an atom lower, which isn't used.", "series": ["Thermal ALD on Rh(111) with O2 and then NH3, in which the metal's precursor changes", "Thermal ALD on Rh(111) from Rh(CH2CHCHCH2)Cp, in which the co-reactant changes", "Thermal ALD from Rh(CH2CHCHCH2)Cp and O2 and then NH3, in which the film or its face changes"], "conditions": "Rh(CH2CHCHCH2)Cp at 10 Pa for 2 s, then O2 at 100 Pa for 10 s, then NH3 at 100 Pa for 10 s, each followed by 5 s in vacuum.", "method": {"slab": "The slab was cut from the crystal at rev-vdW-DF2's lattice (a = 3.811 Å), and is 6.6 Å thick, with its lowest 50% of atoms held.", "dft": "Plane-wave PAW DFT in our DFT code. Each adsorbed fragment and each step was calculated alone on a slab about 11 to 14 Å wide. Learned potentials proposed poses and paths, and rev-vdW-DF2 gave the structures and the adsorbates' harmonic vibrations. r²SCAN+rVV10, optB88-vdW and RPBE are single points on those. optB88-vdW is close kin to rev-vdW-DF2, so their agreement shows little. RPBE has no dispersion, and can leave a molecule unbound on those structures, which acts as a false barrier to its landing, so its kinetics means little for bulky precursors.", "network": "The steps were listed by rule: the loss of each ligand, the scissions of small fragments, chosen transfers of H and of ligands, and the ways to volatile products. A step outside that list may be faster. A metal complex or silane that any of our cycles doses is taken only in the pose in which it lands, even where a step makes it on the face. Some have a form that is lower by 0.2 to about 2 eV, so such a step can be far too slow. A larger ligand breaks down only by the one or two routes that a rough search with the learned potential PET-MAD found easiest, and takes H in one order. That choice matters: for one Ru precursor, adding other cycles' carbon fragments cut the growth 7 to 600 times, and the precursor's own deposition thousands of times.", "rates": "Harmonic transition-state theory, on the adsorbates' own modes less a saddle's lowest, with those under 50 cm⁻¹ raised to that, and ideal gases with their full entropy. There's no tunnelling, and equivalent paths count once. Diffusion and a molecule's landing in its adsorbed state are assumed to have no barrier. An atom joins or leaves a solid, with no barrier, as a bare adatom. On a flat face a lone one usually lies well above the solid, so the last ligand may leave more easily at a real step or island. A metal atom can also do so with one of the face's O, as at a kink, and in a further run with one halogen. Either can give etching, which may or may not be real. Where DFT's layers of a compound film's own elements, or of Al or Zn, gather into islands, atoms also pass straight between those and the solids, which can speed etching as well as growth, though a step's values are a lone adatom's. Other atoms first have to leave theirs.", "simulation": "Our own mean-field rate equations, with 15 sites a nm² and nothing fitted to measurements, ran from the clean face for up to 100 cycles. Residues can go on building up for thousands, so even a growth that isn't marked as still changing may later fall, or stop. By-products never return, one with a metal, Si or B but no C or H leaves no faster than its vapour pressure in that functional allows (where it isn't also a reactant, and the calculated solids and 100 Pa of O2 can make it up; RPBE's is often many powers of ten above the others', and can give false etching), and the face keeps its structure. In a cycle, residues stay on top and block the face, and a solid that their chemical potentials favour is only noted. The precursor was also run by itself, on the steps that all its cycles on this face share, and once more with its metal's carbides, nitrides, oxides and phosphides free to grow and one atomic layer of the film within reach. Any carbon of its own can also become graphite, with no barrier, in a third such run, and in no other. In those three its own O, and its N except on a nitride, are crowded as its other fragments are. No other solid has a surface of its own, so the model can miss the growth of an oxide that ends a real window. The cycles ended sooner only where they repeated exactly, or were very slow to integrate. Any others are marked as still changing if their deposit varied by over 5% plus 0.005 atoms a nm² in the last 30, unless they swing. A swing's mean can depend on the time steps. Bare foreign adatoms that are under 1e-20 a site name no solid, unless the face also holds islands of them, or bare carbon chains.", "crowding": "A fragment's binding weakens as in DFT's layers of it, or of one with the same two or more atoms other than H, and steeply beyond the densest, which a small cell can make too sharp for a large ligand. Any other, and NH3, is raised by the layer's spreading pressure times its van der Waals footprint, and if it's volatile by at most its binding. Any attraction in DFT's layers is left out, unless single atoms gather into islands. A gas with a calculated vapour pressure counts as volatile above 1e-4 Pa, a sharp switch that can itself start or stop the growth. Only this cycle's own layers lend their curves, so another cycle on this face may crowd the same fragment differently. A molecule that may lie on top of the layer takes almost no room, so one that evaporates slowly can pile up past a layer. A metal complex's saddle is raised as its reactants are, and any other by the mean of its two sides. There are no hydrogen bonds between unlike species, so NH3 and H2O are hindered too much. In 5678 of our rev-vdW-DF2 calculations of a fragment or a saddle in a layer of another, made after this rule was chosen, the mean rise was 0.52 eV, and 0.80 eV by this rule, whose mean error was 0.50 eV (77% of the rises' mean size). 40% of those layers were of O, CO, Cl or F, and 75% on pure metals. A full layer can jam, since a step's products need their whole size in it, which can give a false lack of growth. Growth can be very sensitive to those sizes: making one residue 7% smaller cut one cycle's a hundredfold, and giving fragments that differ only in H their own sizes, in place of one, moved some onsets by over 200 K, in several functionals alike. The model also assumes that H crowds only H, that bare metal atoms crowd only each other, that a co-reactant's own O, N, halogen, Si, B, Al or Zn species crowd only each other (but for O beside a halide or oxide precursor), and that all the rest crowd each other. In DFT's layers those groups do crowd each other. The assumption stands in for a real layer's defects and for reactions on top of it, so the groups' amounts can add up to more than a real face holds. One further run has a single group. Where a layer was calculated in two cells, and its lone fragment binds more strongly in the wider one than in the narrower, that gain counts as part of the crowding here, also for the fragments that take its curve, and so isn't in the printed steps."}, "checks_against_measurements": ["This model missed our pass mark against published processes (70% of each outcome right, and temperatures within 50 K, better than guessing their median and 75% in order). So did an earlier version, whose cases guided its changes. It ran at its own doses, on flat faces, and is fitted to no case, but wasn't built blind to any. Growth counted, self-limited or not, at any temperature that the paper tried, unless one foreign solid stayed favoured. The figures are rev-vdW-DF2's. Its new cases are too few for a pass. Of 6 processes that grew the metal, it grew it in 3, but all of those are just old cases with one more dose. In 6 that grew an oxide or a nitride, it grew no metal, but nothing else either. For 7 precursors, its temperatures of decomposition were a mean 219 K from the published ones (42% of the absolute temperature; +162 K with its sign), or 120 K (23%; +40 K) if their carbon can become graphite, against 85 K for guessing their median. Many of the published ones are only upper bounds, and one is disputed. On the old cases, which are no test of the changes, it grew the metal in 19 of the 24 that did (RPBE in 4, and rev-vdW-DF2 in 2 if every adsorbate crowds every other), and wrongly in 3 of the 11 that didn't. It was off by 78 K (16%; +58 K) in 18 lowest reported temperatures of growth, against 47 K for guessing, and by 267 K (50%; +255 K) in 8 of decomposition, or 126 K (24%; +37 K) with graphite, against 86 K. Temperatures outside 50 to 650 °C count as those ends, and without graphite 9 of the 15 precursors didn't decompose below 650 °C. Most of the processes that grew the metal burn the ligands of Ru, Rh or Ir, and none confirms the model's growth from a chloride, or of a silicide or an aluminide.", "Against the tabulated enthalpies of 26 whole reactions of 12 precursors (halides, carbonyls and RuO₄), for each molecule of precursor, the mean absolute error was 1.57 eV (47% of the mean size) in rev-vdW-DF2, 1.59 (47%) in r²SCAN+rVV10, 1.94 (57%) in optB88-vdW and 1.76 (52%) in RPBE. Every one was too far uphill in every method, so the methods' spread doesn't show this error. VASP repeated three of them in all but RPBE, and was a further 0.05 to 0.36 eV uphill (2% to 13% of the error). In rev-vdW-DF2, 93 differences between them of over 0.3 eV (5.1 on average) were 15% off, and 95% had the right sign. So rev-vdW-DF2 missed our pass mark (0.5 eV and 15%). For 3 that burn two precursors' ligands, the mean absolute error was 5.53 eV (8.9% of the mean size) in rev-vdW-DF2, 4.46 (7.1%) in r²SCAN+rVV10, 5.67 (9.1%) in optB88-vdW and 4.88 (7.8%) in RPBE. So rev-vdW-DF2 missed our pass mark (the same).", "Against 15 barriers of small molecules on Ru, Rh, Ir and NiAl, derived from measurements (three are those of functionals that match molecular beams, one of them RPBE), the mean absolute error was 0.41 eV (46% of the mean size) in rev-vdW-DF2, 0.50 (55%) in r²SCAN+rVV10, 0.35 (39%) in optB88-vdW and 0.16 (18%) in RPBE. On average rev-vdW-DF2 put the 7 from the gas 0.56 eV (77%) too low, the 5 splittings on the surface 0.29 eV (31%) too low and the 3 recombinations 0.28 eV (22%) too high. In rev-vdW-DF2, 29 differences between them of over 0.2 eV (0.87 on average) were 58% off, and 86% had the right sign. So rev-vdW-DF2 missed our pass mark (0.2 eV and 25%, with differences under 50% off and 85% right in sign). RPBE met it. Trends between faces are barely tested. No measured case had a halogen, a precursor or a large ligand, or was on Mo or a silicide.", "Against 9 binding energies of H, O and small molecules on Ru, Rh and Ir, derived from measurements, the mean absolute error was 0.33 eV (29% of the mean size) in rev-vdW-DF2, 0.49 (43%) in r²SCAN+rVV10, 0.33 (29%) in optB88-vdW and 0.29 (25%) in RPBE. In rev-vdW-DF2, all of them were too strong. RPBE's error is mostly that of NH₃ and two alkanes, which it binds too weakly or not at all. In rev-vdW-DF2, 7 differences between them of over 0.2 eV (0.61 on average) were 25% off, and 100% had the right sign. So rev-vdW-DF2 missed our pass mark (0.2 eV and 25%, with differences under 50% off and 85% right in sign). Trends between faces are barely tested. No measured case had a halogen, a precursor or a large ligand, or was on Mo or a compound."], "this_network": {"fragments": 110, "steps": {"with a saddle": 205, "with an estimated top": 4, "left out for want of a value": 1}, "layers": 19, "left_out": ["CH2* + O* → CH* + OH*"]}, "how_steps_are_given": "Each functional's list is the reaction energy and the barrier (electronic, in eV), and log10 of the rate constant per second at 200, 300 and 400 °C. All are for the bare face, and count from reactants that lie apart, so crowding changes them. A rate is the constant times each reactant's coverage, and a landing's is for one site at its dose's pressure. The bonds and the prefactor are rev-vdW-DF2's, and the prefactor goes with the electronic barrier at 300 °C. The lists of fastest steps rank only scissions, chosen transfers and desorption, and not additions or most other reverse steps, which may be faster.", "cycle": {"simulation": "rev-vdW-DF2's at 300 °C", "outcome": "self-limited growth", "its last cycle's balance for each Rh atom, to two figures, without traces but with side reactions, which an endless supply of gas can make huge": "Rh(CH2CHCHCH2)Cp(g) + 9.3 O2(g) → Rh(s) + 7.7 CO2(g) + 0.95 CO(g) + 3.1 H2(g) + 2.2 H2O(g)", "route": "One closed route along that cycle's net flows, for one unit of Rh. Others run beside it, so its net reaction needn't be the balance. On balance this route takes up no NH3.", "net": {"reaction": "Rh(CH2CHCHCH2)Cp(g) + 19/2 O2(g) → Rh(s) + 9 CO2(g) + 9/2 H2(g) + H2O(g)", "electronic energy, and free energy at 200, 300 and 400 °C with each gas at 1 bar, in eV": {"rev-vdW-DF2": [-39.13, -41.65, -42.07, -42.51], "r²SCAN+rVV10": [-38.39, -40.91, -41.33, -41.78], "optB88-vdW": [-39.37, -41.88, -42.31, -42.75], "RPBE": [-38.46, -40.98, -41.4, -41.84]}, "agreement": "The functionals agree on the sign at 300 °C, where they differ by up to 0.98 eV, or 2% of its mean size.", "by_other_methods": {"about": "Enthalpy at 298 K, partly from measurement. The gases and the solid's free atoms are in each method, in Gaussians, with rev-vdW-DF2's vibrations. The atoms condense by their elements' measured enthalpies of sublimation (CRC Handbook, 2000), and a compound forms from its elements in rev-vdW-DF2. It has no spin–orbit coupling, whose lowering of a heavy atom would put deposition further downhill. No rate or simulation uses it. Against the tabulated enthalpies of 12 reductions of gaseous halides and oxides by H₂, the mean absolute error was 0.46 eV (20% of the mean size) in ωB97M-V, 0.55 (23%) in ωB97M(2) and 0.35 (15%) in CCSD(T). So ωB97M-V missed our pass mark (0.5 eV and 15%). On the 26 reactions by which the slabs' methods were checked, the mean absolute error was 0.72 eV (21% of the mean size) in ωB97M-V, 0.85 (25%) in ωB97M(2) and 0.32 (9.4%) in CCSD(T). On the 3 that burn ligands, the mean absolute error was 1.68 eV (2.7% of the mean size) in ωB97M-V, 1.68 (2.7%) in ωB97M(2) and 0.32 (2.1%) in CCSD(T) (on the 1 that gave a value). No scored case had Rh or Ir.", "enthalpy_at_25_°C_eV": {"CCSD(T)": -41.49, "ωB97M-V": -41.19, "ωB97M(2)": -40.87}}}, "doses": [{"dose": "Rh(CH2CHCHCH2)Cp", "sum": "Rh(CH2CHCHCH2)Cp(g) + 6 O* → Rh(s) + 3 CO2(g) + 2 CCHC* + 9/2 H2(g)", "steps": [{"step": "Rh(CH2CHCHCH2)Cp(g) → Rh(CH2CHCHCH2)(Cp)*", "rev-vdW-DF2": [-2.83, 0.0, 3.7, 3.7, 3.7], "r²SCAN+rVV10": [-3.29, 0.0, 3.7, 3.7, 3.7], "optB88-vdW": [-2.8, 0.0, 3.7, 3.7, 3.7], "RPBE": [-0.57, 0.0, 3.7, 3.7, 3.5]}, {"step": "Rh(CH2CHCHCH2)(Cp)* → Rh(CH2CHCHCH2)* + (Cp)*", "rev-vdW-DF2": [-0.59, 0.0, 12.3, 12.3, 12.3], "r²SCAN+rVV10": [-0.69, 0.0, 12.3, 12.3, 12.3], "optB88-vdW": [-0.6, 0.0, 12.5, 12.5, 12.4], "RPBE": [-0.5, 0.0, 12.6, 12.6, 12.5], "bonds_at_the_saddle": "Rh–C 2.68 Å", "log10_prefactor": 12.3}, {"step": "(Cp)* + O* → cyclo[CH(O)CHCHCHCH]*", "rev-vdW-DF2": [0.99, 1.55, -3.7, -0.8, 1.2], "r²SCAN+rVV10": [1.1, 1.67, -5.0, -1.9, 0.3], "optB88-vdW": [0.97, 1.53, -3.5, -0.6, 1.4], "RPBE": [0.95, 1.61, -4.4, -1.4, 0.7], "bonds_at_the_saddle": "O–C 1.89 Å", "log10_prefactor": 12.8}, {"step": "cyclo[CH(O)CHCHCHCH]* → CHCHCHCHCHO*", "rev-vdW-DF2": [-0.4, 0.67, 6.6, 7.7, 8.6], "r²SCAN+rVV10": [-0.53, 0.69, 6.4, 7.6, 8.5], "optB88-vdW": [-0.37, 0.67, 6.5, 7.7, 8.6], "RPBE": [-0.3, 0.68, 6.4, 7.6, 8.5], "bonds_at_the_saddle": "C–C 2.02 Å", "log10_prefactor": 13.7}, {"step": "CHCHCHCHCHO* → CHCHCHCHCO* + H*", "rev-vdW-DF2": [-0.44, 0.36, 10.7, 11.1, 11.4], "r²SCAN+rVV10": [-0.47, 0.35, 10.8, 11.2, 11.5], "optB88-vdW": [-0.35, 0.44, 9.8, 10.4, 10.8], "RPBE": [-0.46, 0.35, 10.8, 11.2, 11.5], "bonds_at_the_saddle": "C–H 1.49 Å", "log10_prefactor": 14.3}, {"step": "CHCHCHCHCO* → CCHCHCHCO* + H*", "rev-vdW-DF2": [0.01, 0.6, 8.4, 9.3, 9.9], "r²SCAN+rVV10": [-0.09, 0.59, 8.4, 9.3, 10.0], "optB88-vdW": [0.09, 0.68, 7.5, 8.6, 9.3], "RPBE": [0.07, 0.63, 8.0, 9.0, 9.7], "bonds_at_the_saddle": "C–H 1.56 Å", "log10_prefactor": 14.5}, {"step": "Rh(CH2CHCHCH2)* → Rh(CH2CHCHCH)* + H*", "rev-vdW-DF2": [-0.21, 0.44, 9.5, 10.0, 10.4], "r²SCAN+rVV10": [-0.3, 0.39, 10.0, 10.5, 10.8], "optB88-vdW": [-0.1, 0.59, 7.9, 8.7, 9.3], "RPBE": [0.11, 0.63, 7.4, 8.3, 8.9], "bonds_at_the_saddle": "C–H 1.60 Å", "log10_prefactor": 13.9}, {"step": "CCHCHCHCO* → CHCHCHC* + CO*", "rev-vdW-DF2": [-0.66, 0.7, 6.7, 8.0, 8.8], "r²SCAN+rVV10": [-0.68, 0.77, 6.0, 7.3, 8.3], "optB88-vdW": [-0.6, 0.71, 6.6, 7.9, 8.8], "RPBE": [-0.77, 0.53, 8.6, 9.5, 10.1], "bonds_at_the_saddle": "C–C 1.82 Å", "log10_prefactor": 14.1}, {"step": "Rh(CH2CHCHCH)* → Rh* + CH2CHCHCH*", "rev-vdW-DF2": [0.23, 0.53, 7.6, 8.6, 9.2], "r²SCAN+rVV10": [0.28, 0.53, 7.5, 8.5, 9.2], "optB88-vdW": [0.24, 0.55, 7.3, 8.3, 9.0], "RPBE": [0.22, 0.6, 6.8, 7.9, 8.6], "bonds_at_the_saddle": "Rh–C 2.73 Å", "log10_prefactor": 13.2}, {"step": "CH2CHCHCH* → CH2CHCHC* + H*", "rev-vdW-DF2": [-0.17, 0.39, 10.1, 10.7, 11.1], "r²SCAN+rVV10": [-0.27, 0.33, 10.7, 11.2, 11.5], "optB88-vdW": [-0.09, 0.47, 9.2, 9.9, 10.4], "RPBE": [-0.13, 0.43, 9.6, 10.2, 10.7], "bonds_at_the_saddle": "C–H 1.56 Å", "log10_prefactor": 14.1}, {"step": "CH2CHCHC* → CHCHCHC* + H*", "rev-vdW-DF2": [-0.03, 0.61, 7.8, 8.7, 9.3], "r²SCAN+rVV10": [-0.11, 0.59, 8.1, 8.9, 9.5], "optB88-vdW": [0.13, 0.73, 6.5, 7.6, 8.4], "RPBE": [0.15, 0.76, 6.3, 7.4, 8.2], "bonds_at_the_saddle": "C–H 1.62 Å", "log10_prefactor": 14.1}, {"step": "CHCHCHC* → CCHCHC* + H*", "times": "2", "rev-vdW-DF2": [-0.25, 0.33, 10.8, 11.2, 11.5], "r²SCAN+rVV10": [-0.31, 0.3, 11.0, 11.4, 11.7], "optB88-vdW": [-0.21, 0.38, 10.2, 10.7, 11.1], "RPBE": [-0.23, 0.36, 10.4, 10.9, 11.3], "bonds_at_the_saddle": "C–H 1.57 Å", "log10_prefactor": 14.1}, {"step": "CCHCHC* + O* → CCHCHCO*", "times": "2", "rev-vdW-DF2": [0.0, 1.73, -4.7, -1.5, 0.8], "r²SCAN+rVV10": [0.07, 1.94, -6.9, -3.3, -0.8], "optB88-vdW": [-0.02, 1.65, -3.8, -0.8, 1.4], "RPBE": [-0.1, 1.61, -3.4, -0.4, 1.7], "bonds_at_the_saddle": "C–O 1.89 Å", "log10_prefactor": 13.8}, {"step": "CCHCHCO* → CHCHC* + CO*", "times": "2", "rev-vdW-DF2": [-0.43, 0.87, 4.9, 6.5, 7.6], "r²SCAN+rVV10": [-0.47, 0.92, 4.3, 6.0, 7.2], "optB88-vdW": [-0.42, 0.87, 4.9, 6.5, 7.6], "RPBE": [-0.56, 0.68, 6.9, 8.1, 9.0], "bonds_at_the_saddle": "C–C 1.80 Å", "log10_prefactor": 14.1}, {"step": "CHCHC* → CCHC* + H*", "times": "2", "rev-vdW-DF2": [0.23, 0.75, 6.4, 7.6, 8.4], "r²SCAN+rVV10": [0.19, 0.75, 6.4, 7.6, 8.4], "optB88-vdW": [0.32, 0.84, 5.5, 6.8, 7.8], "RPBE": [0.29, 0.81, 5.8, 7.1, 8.0], "bonds_at_the_saddle": "C–H 1.63 Å", "log10_prefactor": 14.2}, {"step": "CO* + O* → CO2*", "times": "3", "rev-vdW-DF2": [0.95, 1.43, -2.1, 0.6, 2.5], "r²SCAN+rVV10": [1.12, 1.54, -3.2, -0.3, 1.7], "optB88-vdW": [0.86, 1.39, -1.6, 1.0, 2.9], "RPBE": [0.38, 1.36, -1.2, 1.3, 3.1], "bonds_at_the_saddle": "O–C 1.78 Å", "log10_prefactor": 13.2}, {"step": "CO2* → CO2(g)", "times": "3", "rev-vdW-DF2": [0.17, 0.17, 12.3, 12.4, 12.5], "r²SCAN+rVV10": [0.27, 0.27, 11.3, 11.6, 11.8], "optB88-vdW": [0.23, 0.23, 11.7, 11.9, 12.1], "RPBE": [-0.11, 0.0, 13.0, 13.1, 13.1], "log10_prefactor": 14.0}, {"step": "2 H* → H2*, with no saddle by assumption", "times": "9/2", "note": "Many starts of H2* fell apart as they relaxed on the learned potential PET-MAD, so the simulation lets it split and rejoin with no saddle, beside any path that has one. DFT didn't test that.", "reaction_energy_eV": {"rev-vdW-DF2": 0.57, "r²SCAN+rVV10": 0.62, "optB88-vdW": 0.53, "RPBE": 0.53}}, {"step": "H2* → H2(g)", "times": "9/2", "rev-vdW-DF2": [0.47, 0.47, 9.4, 10.2, 10.7], "r²SCAN+rVV10": [0.65, 0.65, 7.4, 8.6, 9.3], "optB88-vdW": [0.39, 0.39, 10.3, 10.9, 11.3], "RPBE": [0.22, 0.22, 12.0, 12.3, 12.6], "log10_prefactor": 14.3}, {"step": "Rh* → Rh(s)", "reaction_energy_eV": {"rev-vdW-DF2": -1.55, "r²SCAN+rVV10": -1.62, "optB88-vdW": -1.47, "RPBE": -1.36}}]}, {"dose": "O2", "sum": "2 CCHC* + 19/2 O2(g) → 6 CO2(g) + H2O(g) + 6 O*", "steps": [{"step": "CCHC* → CHC* + C*", "times": "2", "rev-vdW-DF2": [-0.02, 1.13, 2.1, 4.2, 5.6], "r²SCAN+rVV10": [-0.18, 1.13, 2.2, 4.2, 5.6], "optB88-vdW": [0.04, 1.13, 2.2, 4.2, 5.6], "RPBE": [0.07, 1.18, 1.6, 3.7, 5.2], "bonds_at_the_saddle": "C–C 2.15 Å", "log10_prefactor": 14.1}, {"step": "O2(g) → O2*", "times": "19/2", "rev-vdW-DF2": [-1.7, 0.0, 5.2, 5.1, 5.1], "r²SCAN+rVV10": [-1.71, 0.0, 5.2, 5.1, 5.1], "optB88-vdW": [-1.73, 0.0, 5.2, 5.1, 5.1], "RPBE": [-0.92, 0.0, 5.2, 5.1, 5.1]}, {"step": "CHC* → CH* + C*", "times": "2", "rev-vdW-DF2": [-0.45, 0.87, 3.6, 5.2, 6.3], "r²SCAN+rVV10": [-0.57, 0.85, 3.9, 5.4, 6.5], "optB88-vdW": [-0.45, 0.86, 3.7, 5.2, 6.3], "RPBE": [-0.42, 0.87, 3.6, 5.1, 6.3], "bonds_at_the_saddle": "C–C 2.29 Å", "log10_prefactor": 12.8}, {"step": "O2* → 2 O*", "times": "19/2", "rev-vdW-DF2": [-2.72, 0.09, 12.3, 12.4, 12.5], "r²SCAN+rVV10": [-2.93, 0.15, 11.6, 11.9, 12.0], "optB88-vdW": [-2.72, 0.08, 12.4, 12.5, 12.6], "RPBE": [-2.58, 0.11, 12.0, 12.2, 12.3], "bonds_at_the_saddle": "O–O 1.65 Å", "log10_prefactor": 13.2}, {"step": "CH* + O* → HCO*", "times": "2", "rev-vdW-DF2": [0.4, 1.68, -4.6, -1.5, 0.7], "r²SCAN+rVV10": [0.52, 1.84, -6.3, -2.9, -0.4], "optB88-vdW": [0.36, 1.69, -4.6, -1.5, 0.7], "RPBE": [0.28, 1.66, -4.4, -1.3, 0.9], "bonds_at_the_saddle": "C–O 1.81 Å", "log10_prefactor": 13.3}, {"step": "HCO* → CO* + H*", "times": "2", "rev-vdW-DF2": [-1.08, 0.34, 10.3, 10.8, 11.2], "r²SCAN+rVV10": [-1.15, 0.31, 10.7, 11.2, 11.5], "optB88-vdW": [-1.01, 0.39, 9.8, 10.4, 10.9], "RPBE": [-1.15, 0.35, 10.2, 10.8, 11.2], "bonds_at_the_saddle": "C–H 1.19 Å", "log10_prefactor": 13.9}, {"step": "C* + O* → CO*", "times": "4", "rev-vdW-DF2": [-0.96, 1.84, -6.1, -2.7, -0.3], "r²SCAN+rVV10": [-0.79, 2.03, -8.2, -4.4, -1.8], "optB88-vdW": [-1.0, 1.84, -6.1, -2.7, -0.3], "RPBE": [-1.24, 1.8, -5.7, -2.4, 0.0], "bonds_at_the_saddle": "C–O 1.86 Å", "log10_prefactor": 13.5}, {"step": "CO* + O* → CO2*", "times": "6", "values": "as above"}, {"step": "CO2* → CO2(g)", "times": "6", "values": "as above"}, {"step": "H* + O* → OH*", "times": "2", "rev-vdW-DF2": [0.29, 1.29, 0.6, 2.9, 4.5], "r²SCAN+rVV10": [0.29, 1.4, -0.6, 1.9, 3.7], "optB88-vdW": [0.25, 1.3, 0.4, 2.8, 4.4], "RPBE": [0.3, 1.27, 0.8, 3.1, 4.7], "bonds_at_the_saddle": "O–H 1.36 Å", "log10_prefactor": 14.2}, {"step": "2 OH* → H2O* + O*", "rev-vdW-DF2": [-0.26, 0.11, 12.1, 12.2, 12.2], "r²SCAN+rVV10": [-0.11, 0.26, 10.5, 10.9, 11.1], "optB88-vdW": [-0.26, 0.11, 12.1, 12.2, 12.2], "RPBE": [-0.53, 0.0, 13.0, 13.1, 13.1], "bonds_at_the_saddle": "O–H 1.32 Å, H–O 1.14 Å", "log10_prefactor": 13.2}, {"step": "H2O* → H2O(g)", "rev-vdW-DF2": [0.5, 0.5, 10.1, 10.8, 11.3], "r²SCAN+rVV10": [0.64, 0.64, 8.6, 9.6, 10.2], "optB88-vdW": [0.51, 0.51, 10.0, 10.7, 11.2], "RPBE": [0.08, 0.08, 13.0, 13.1, 13.1], "log10_prefactor": 15.2}]}]}, "competing_reactions": {"fastest_steps_of_each_reactant_and_ligand": {"Rh(CH2CHCHCH2)(Cp)*": [{"step": "Rh(CH2CHCHCH2)(Cp)* → Rh(CH2CHCHCH2)* + (Cp)*", "values": "as above"}, {"step": "Rh(CH2CHCHCH2)(Cp)* → Rh(cyclo[CCHCHCHCH])(CH2CHCHCH2)* + H*", "rev-vdW-DF2": [-0.86, 0.54, 8.0, 8.8, 9.4], "r²SCAN+rVV10": [-1.03, 0.54, 7.9, 8.8, 9.3], "optB88-vdW": [-0.76, 0.58, 7.6, 8.4, 9.1], "RPBE": [-0.59, 0.69, 6.4, 7.4, 8.2], "bonds_at_the_saddle": "C–H 1.60 Å", "log10_prefactor": 13.5}, {"step": "Rh(CH2CHCHCH2)(Cp)* → Rh(CH2CHCHCH)(Cp)* + H*", "note": "Its top is the highest of several saddles.", "rev-vdW-DF2": [-0.66, 0.63, 7.7, 8.6, 9.2], "r²SCAN+rVV10": [-0.72, 0.57, 8.3, 9.0, 9.6], "optB88-vdW": [-0.61, 0.76, 6.3, 7.4, 8.1], "RPBE": [-0.7, 0.95, 4.3, 5.7, 6.7], "bonds_at_the_saddle": "C–H 1.59 Å", "log10_prefactor": 14.1}, {"step": "Rh(CH2CHCHCH2)(Cp)* → Rh(CH2CHCHCH2)Cp(g)", "rev-vdW-DF2": [2.83, 2.83, -12.5, -7.3, -3.7], "r²SCAN+rVV10": [3.29, 3.29, -17.4, -11.3, -7.1], "optB88-vdW": [2.8, 2.8, -12.2, -7.0, -3.4], "RPBE": [0.57, 0.57, 11.6, 12.6, 13.1], "log10_prefactor": 17.6}], "O2*": [{"step": "O2* → 2 O*", "values": "as above"}, {"step": "O2* → O2(g)", "rev-vdW-DF2": [1.7, 1.7, -1.0, 2.1, 4.2], "r²SCAN+rVV10": [1.71, 1.71, -1.1, 2.0, 4.1], "optB88-vdW": [1.73, 1.73, -1.3, 1.8, 3.9], "RPBE": [0.92, 0.92, 7.3, 8.9, 10.0], "log10_prefactor": 17.0}], "NH3*": [{"step": "NH3* → NH3(g)", "rev-vdW-DF2": [1.14, 1.14, 4.3, 6.2, 7.5], "r²SCAN+rVV10": [1.26, 1.26, 3.0, 5.1, 6.5], "optB88-vdW": [1.13, 1.13, 4.4, 6.2, 7.5], "RPBE": [0.59, 0.59, 10.1, 11.0, 11.6], "log10_prefactor": 16.2}, {"step": "NH3* + O* → NH2* + OH*", "rev-vdW-DF2": [0.42, 1.04, 2.2, 4.0, 5.2], "r²SCAN+rVV10": [0.34, 1.04, 2.1, 3.9, 5.2], "optB88-vdW": [0.44, 1.03, 2.2, 4.0, 5.3], "RPBE": [0.59, 1.06, 1.9, 3.7, 5.0], "bonds_at_the_saddle": "N–H 2.11 Å, H–O 0.99 Å", "log10_prefactor": 13.1}, {"step": "NH3* + NH* → 2 NH2*", "rev-vdW-DF2": [0.42, 1.15, 1.4, 3.3, 4.6], "r²SCAN+rVV10": [0.39, 1.19, 1.0, 2.9, 4.3], "optB88-vdW": [0.41, 1.15, 1.4, 3.3, 4.6], "RPBE": [0.48, 1.18, 1.1, 3.1, 4.4], "bonds_at_the_saddle": "N–H 1.21 Å, H–N 1.38 Å", "log10_prefactor": 13.4}, {"step": "NH3* → NH2* + H*", "rev-vdW-DF2": [0.13, 1.37, -0.7, 1.6, 3.2], "r²SCAN+rVV10": [0.05, 1.38, -0.8, 1.5, 3.1], "optB88-vdW": [0.19, 1.42, -1.3, 1.1, 2.7], "RPBE": [0.29, 1.52, -2.3, 0.2, 2.0], "bonds_at_the_saddle": "N–H 1.43 Å", "log10_prefactor": 13.6}], "CH2CHCHCH2*": [{"step": "CH2CHCHCH2* → CH2CHCCH2* + H*", "rev-vdW-DF2": [-0.04, 0.43, 9.8, 10.3, 10.7], "r²SCAN+rVV10": [-0.06, 0.43, 9.8, 10.3, 10.7], "optB88-vdW": [0.06, 0.53, 8.7, 9.5, 10.0], "RPBE": [0.1, 0.58, 8.2, 9.0, 9.6], "bonds_at_the_saddle": "C–H 1.61 Å", "log10_prefactor": 14.1}, {"step": "CH2CHCHCH2* → CH2CHCHCH* + H*", "rev-vdW-DF2": [-0.11, 0.5, 8.8, 9.5, 10.0], "r²SCAN+rVV10": [-0.14, 0.5, 8.7, 9.4, 9.9], "optB88-vdW": [-0.01, 0.6, 7.7, 8.6, 9.2], "RPBE": [0.05, 0.65, 7.2, 8.1, 8.8], "bonds_at_the_saddle": "C–H 1.59 Å", "log10_prefactor": 13.8}, {"step": "CH2CHCHCH2* + O* → CH2CHCCH2* + OH*", "rev-vdW-DF2": [0.25, 1.4, 0.0, 2.3, 3.9], "r²SCAN+rVV10": [0.23, 1.5, -1.0, 1.5, 3.2], "optB88-vdW": [0.31, 1.49, -1.0, 1.5, 3.3], "RPBE": [0.4, 1.58, -1.9, 0.8, 2.6], "bonds_at_the_saddle": "C–H 1.46 Å, H–O 1.27 Å", "log10_prefactor": 14.6}, {"step": "CH2CHCHCH2* → CH2CHCHCH2(g)", "rev-vdW-DF2": [2.32, 2.32, -6.1, -2.0, 1.0], "r²SCAN+rVV10": [2.73, 2.73, -10.5, -5.5, -2.1], "optB88-vdW": [2.23, 2.23, -5.2, -1.1, 1.7], "RPBE": [0.99, 0.99, 8.0, 9.7, 10.9], "log10_prefactor": 18.4}], "(Cp)*": [{"step": "(Cp)* → cyclo[CCHCHCHCH]* + H*", "rev-vdW-DF2": [0.69, 1.13, 2.8, 4.7, 6.0], "r²SCAN+rVV10": [0.66, 1.16, 2.6, 4.5, 5.9], "optB88-vdW": [0.74, 1.19, 2.3, 4.2, 5.6], "RPBE": [0.74, 1.19, 2.3, 4.2, 5.6], "bonds_at_the_saddle": "C–H 1.71 Å", "log10_prefactor": 14.7}, {"step": "(Cp)* → CHCHCHCHCH*", "rev-vdW-DF2": [0.36, 1.14, 1.6, 3.6, 5.0], "r²SCAN+rVV10": [0.31, 1.17, 1.3, 3.3, 4.8], "optB88-vdW": [0.44, 1.2, 0.9, 3.0, 4.5], "RPBE": [0.47, 1.23, 0.6, 2.8, 4.3], "bonds_at_the_saddle": "C–C 1.99 Å", "log10_prefactor": 13.6}, {"step": "(Cp)* + O* → cyclo[CCHCHCHCH]* + OH*", "rev-vdW-DF2": [0.98, 1.73, -3.6, -0.7, 1.5], "r²SCAN+rVV10": [0.95, 1.82, -4.6, -1.4, 0.8], "optB88-vdW": [1.0, 1.76, -4.0, -0.9, 1.2], "RPBE": [1.04, 1.77, -4.0, -1.0, 1.2], "bonds_at_the_saddle": "C–H 1.57 Å, H–O 1.13 Å", "log10_prefactor": 14.6}]}, "the_precursor_alone": {"about": "One dose and purge of the precursor on the clean face at 400 °C, in rev-vdW-DF2's simulation.", "gases_given_off_less_taken_up_per_nm2": {"H2(g)": 5.2, "Rh(CH2CHCHCH2)Cp(g)": -1.8, "CpH(g)": 0.04, "CH2CHCHCH2(g)": 0.021}, "left_on_each_nm2": {"CCHCHCHC*": 1.8, "CCHCHC*": 1.7}, "one_of_its_routes": "Rh(CH2CHCHCH2)Cp(g) → Rh(s) + CCHCHCHC* + CCHCHC* + 3 H2(g)", "steps": [{"step": "Rh(CH2CHCHCH2)Cp(g) → Rh(CH2CHCHCH2)(Cp)*", "values": "as above"}, {"step": "Rh(CH2CHCHCH2)(Cp)* → Rh(CH2CHCHCH2)* + (Cp)*", "values": "as above"}, {"step": "(Cp)* → CHCHCHCHCH*", "values": "as above"}, {"step": "Rh(CH2CHCHCH2)* → Rh(CH2CHCHCH)* + H*", "values": "as above"}, {"step": "Rh(CH2CHCHCH)* → Rh* + CH2CHCHCH*", "values": "as above"}, {"step": "CHCHCHCHCH* → CHCHCHCHC* + H*", "rev-vdW-DF2": [-0.25, 0.33, 10.6, 11.1, 11.4], "r²SCAN+rVV10": [-0.31, 0.31, 10.8, 11.2, 11.5], "optB88-vdW": [-0.2, 0.38, 10.0, 10.6, 11.0], "RPBE": [-0.22, 0.37, 10.2, 10.7, 11.1], "bonds_at_the_saddle": "C–H 1.57 Å", "log10_prefactor": 13.9}, {"step": "CHCHCHCHC* → CCHCHCHC* + H*", "rev-vdW-DF2": [-0.23, 0.39, 10.6, 11.1, 11.6], "r²SCAN+rVV10": [-0.3, 0.35, 11.0, 11.5, 11.9], "optB88-vdW": [-0.21, 0.42, 10.2, 10.8, 11.3], "RPBE": [-0.27, 0.37, 10.8, 11.3, 11.7], "bonds_at_the_saddle": "C–H 1.50 Å", "log10_prefactor": 14.5}, {"step": "CH2CHCHCH* → CH2CHCHC* + H*", "values": "as above"}, {"step": "CH2CHCHC* → CHCHCHC* + H*", "values": "as above"}, {"step": "CHCHCHC* → CCHCHC* + H*", "values": "as above"}, {"step": "2 H* → H2*, with no saddle by assumption", "times": "3", "values": "as above"}, {"step": "H2* → H2(g)", "times": "3", "values": "as above"}, {"step": "Rh* → Rh(s)", "values": "as above"}]}, "by_thermodynamics": {"about": "Each reactant's most favourable overall reaction by itself or with the film, whatever its rate, among the calculated solids and this network's gases, by rev-vdW-DF2's free energy at 300 °C.", "Rh(CH2CHCHCH2)Cp": {"reaction": "Rh(CH2CHCHCH2)Cp(g) → Rh(s) + 25/4 C(s) + 11/4 CH4(g)", "electronic energy, and free energy at 200, 300 and 400 °C with each gas at 1 bar, in eV": {"rev-vdW-DF2": [-4.74, -5.7, -5.88, -6.05], "r²SCAN+rVV10": [-4.87, -5.83, -6.01, -6.18], "optB88-vdW": [-4.88, -5.84, -6.02, -6.19], "RPBE": [-3.77, -4.73, -4.91, -5.08]}, "agreement": "The functionals agree on the sign at 300 °C, where they differ by up to 1.11 eV, or 19% of its mean size."}, "O2": {"reaction": "Rh(s) + O2(g) → RhO2(s)", "electronic energy, and free energy at 200, 300 and 400 °C with each gas at 1 bar, in eV": {"rev-vdW-DF2": [-2.83, -1.84, -1.65, -1.45], "r²SCAN+rVV10": [-3.03, -2.04, -1.85, -1.66], "optB88-vdW": [-3.05, -2.07, -1.87, -1.68], "RPBE": [-1.83, -0.85, -0.65, -0.46]}, "agreement": "The functionals agree on the sign at 300 °C, where they differ by up to 1.22 eV, or 81% of its mean size."}, "NH3": {"reaction": "NH3(g) → 3/2 H2(g) + 1/2 N2(g)", "electronic energy, and free energy at 200, 300 and 400 °C with each gas at 1 bar, in eV": {"rev-vdW-DF2": [0.84, -0.01, -0.12, -0.24], "r²SCAN+rVV10": [0.99, 0.14, 0.03, -0.09], "optB88-vdW": [0.77, -0.08, -0.19, -0.31], "RPBE": [0.8, -0.05, -0.16, -0.28]}, "agreement": "The functionals disagree on the sign at 300 °C, where they differ by up to 0.22 eV, or 176% of its mean size."}}, "decomposition_in_the_gas": {"method": "Single points in Gaussian bases in our DFT code, on PBE0-D3(BJ) structures, for the single steps that a search with the learned potential OrbMol-v2 found likeliest. Saddles have transition-state theory's rates, and bonds that break without one a ceiling, from rejoining at every collision. The rates are for 10 Pa of the vapour in 100 Pa of N2, and are forward ones alone, so less is lost where the products rejoin. Surfaces, chains and routes of several steps aren't counted, and can be far faster. Against 5 measured rates of silanes' and aluminium alkyls' eliminations at high pressure, the rates were off by a mean factor of 18.1 in ωB97M-V, 19.8 in PBE0-D3(BJ) and 86.0 in r²SCAN-D4. As free-energy barriers, in ωB97M-V, 8 differences between them of over 0.2 eV (0.68 on average) were 29% off, and 100% had the right sign. So ωB97M-V missed our pass mark (tenfold, with differences under 50% off and 85% right in sign). No transition metal's rate was checked, nor the slowing at low pressure. These rates aren't in the simulation.", "Rh(CH2CHCHCH2)Cp": {"fastest_at_400_°C": "Rh(CH2CHCHCH2)Cp → RhCp + CH2CHCHCH2", "doubts": ["Some of these results are doubtful; see the notes after them."], "log10 of a ceiling on the calculated channels' forward rate per second at 200, 300 and 400 °C": {"ωB97M-V": [-13.3, -7.4, -3.3], "PBE0-D3(BJ)": [-15.5, -9.2, -4.9], "r²SCAN-D4": [-17.8, -11.2, -6.5], "ωB97M(2)": [-20.0, -13.0, -8.1], "CCSD(T)": [-18.4, -11.7, -6.9]}, "notes_on_the_results": {"doubts": ["The fastest channel, Rh(CH2CHCHCH2)Cp → RhCp + CH2CHCHCH2, needs a change of spin, so its real rate may be lower by many powers of ten.", "ωB97M-V's energy of Rh(CH2CHCHCH2)Cp → RhCp + CH2CHCHCH2 is 47 kJ/mol below CCSD(T)'s 361 (both electronic), so the main value is unsure."]}}, "O2": {"fastest_at_400_°C": "O2 → 2 O", "log10 of a ceiling on the calculated channels' forward rate per second at 200, 300 and 400 °C": {"ωB97M-V": [-48.3, -38.7, -32.0], "PBE0-D3(BJ)": [-49.1, -39.4, -32.5], "r²SCAN-D4": [-51.4, -41.2, -34.1], "ωB97M(2)": [-47.9, -38.4, -31.7], "CCSD(T)": [-45.8, -36.6, -30.2]}}, "NH3": {"fastest_at_400_°C": "NH3 → NH2 + H", "log10 of a ceiling on the calculated channels' forward rate per second at 200, 300 and 400 °C": {"ωB97M-V": [-38.2, -29.6, -23.6], "PBE0-D3(BJ)": [-36.8, -28.6, -22.7], "r²SCAN-D4": [-36.3, -28.1, -22.3], "ωB97M(2)": [-38.4, -29.8, -23.8], "CCSD(T)": [-37.9, -29.4, -23.5]}}}}, "simulated_growth": {"about": "Simulated every 25 °C. Growth is the metal's atoms a nm² in the last cycle, and counts from 0.15. It's unlimited, as in chemical vapour deposition, if it's over 30 or if a dose of the precursor by itself still deposits over a quarter as much after 200 to 1,900 s of it, on the shared steps, which lack any traps or routes that this cycle's add. That deposit may then still be changing, by tenfold or more. What one reactant deposits otherwise is named at about that share, and etching is a net loss of the metal. Such rates assume an endless supply of gas. Self-limited growth needn't be saturated, since the cycle may clear the residues that stop a reactant by itself. A window is where growth is self-limited, the metal's share of the deposit is within 9 at.% of the film's, the precursor doesn't go on depositing with its residues, and no foreign solid is named. One is named only if it's favoured at the end of every dose (in unlimited growth, of the precursor's), among the elements and the incomplete set of compounds, nearly all binary, that were calculated. The face also has to hold over one atom a nm² of each of its foreign elements, even if only in whole ligands, so a solid may be favoured within a window too. Of several, the one that gains most for each of its atoms is named, though another may be more stable. Where the cycles swing, and no solid passes that test in all of them, one that passes it in over half of them is named. Wherever growth passed those tests as self-limited, up to five cycles were also run with the precursor's dose 100 times as long, and likewise with that of any co-reactant with Al or Zn. The precursor's part of a deposit is its metal, and that co-reactant's is all the rest. Unless that part was then under 4.5 atoms a nm², or under 7.5 times the usual growth, whole runs followed with the dose 10 and 100 times as long, and one that swings gives its mean. A rise from one length to the next is steep if each usual dose's length adds over 0.15 atoms a nm², and over a quarter of the usual growth. Growth doesn't count as self-limited where that part passes 45 atoms a nm² (80 for the precursor on a metal, with a co-reactant of Si or B, or with one of Al or Zn where the precursor alone deposits under 0.15) with or after a steep rise, even if it then levels off. Where the hundredfold dose gave under 45, but over 13.5 and over 22.5 times the usual growth, a dose 1,000 times as long was run too, which counts only if its own rise is steep. All those runs start from the clean face, which a longer dose can poison sooner, so a rise can be missed. The amounts are given up to 400 °C, and not for the further runs. All four functionals put every checked deposition from a halide, a carbonyl or RuO4 too far uphill, by about half of its enthalpy's mean size, so a lack of growth, or etching, may be false even where they agree.", "doubt": "As the precursor lands, a ligand already lets go of much of its hold on the metal, so its binding includes that, and its first barriers aren't those of the whole molecule. Whether a search finds such a form is partly chance, and can make similar precursors' binding differ by over 2 eV. The precursor's carbon has no sink in the model's main runs, so any that stays shuts the face, and limits the growth by assumption. A lack of deposition by the precursor alone, or a window's upper end, is therefore no sign that it's stable. In the other limit, if its carbon can also become graphite with no barrier, which may be too easy, the precursor alone first goes on depositing at 450 °C in rev-vdW-DF2. Only bare C atoms and chains become graphite, so any other fragments can jam the face, and delay that by over 100 K. RhO2 leaves as fast as its vapour pressure in the model allows at 350 to 400 °C in RPBE. That rate is an upper bound, and the pressure can be several powers of ten off, so any etching, onset or end of growth there is unsure.", "rev-vdW-DF2": {"outcomes": {"50 to 100 °C": "no growth of Rh, with solid C favoured", "125 to 150 °C": "self-limited growth, with solid C favoured", "175 to 600 °C": "self-limited growth", "625 to 650 °C": "unlimited growth, with solid C favoured"}, "°C": [100, 150, 200, 250, 300, 350, 400], "Rh in a cycle": [0, 2.3, 2.4, 2.3, 2.4, 2.5, 1.9], "Rh from the precursor alone, with no sink for its carbon": [0, 0, 0, 0, 0, 0, 0.0073], "Rh from the precursor alone, if its residues can form solids, and its carbon graphite, with no barrier": [0, 0, 0, 0, 0.0086, 0, 0], "C left in broken ligands by its first dose": [12, 13, 14, 15, 15, 16, 16], "at_100_°C_where_the_cycles_give_no_growth": {"left_on_each_nm2": {"O*": 14, "CCHC*": 2.5, "RhO(Cp)*": 1.1, "CHCCH*": 0.34}, "most_limiting_step": "Rh(CH2CHCHCH2)* → Rh(CH2CHCHCH)* + H*, in the dose and purge of O2. Its barrier on the bare face is 0.44 eV. Made ten times faster both ways, it raises the growth a few cycles later from 2.7e-05 to 0.00016, the most of 2 tried that pile up no residue. Over the last 20 of 200 more cycles the mean growth is 0.00026 with that haste, and 1.8e-05 without."}}, "r²SCAN+rVV10": {"outcomes": {"50 to 150 °C": "no growth of Rh, with solid C favoured", "175 to 200 °C": "self-limited growth, with solid C favoured", "225 to 600 °C": "self-limited growth", "625 to 650 °C": "unlimited growth, with solid C favoured"}, "°C": [100, 150, 200, 250, 300, 350, 400], "Rh in a cycle": [0, 0, 3.0, 2.5, 2.4, 2.4, 2.5], "Rh from the precursor alone, with no sink for its carbon": [0, 0, 0, 0, 0, 0, 0], "Rh from the precursor alone, if its residues can form solids, and its carbon graphite, with no barrier": [0, 0, 0, 0, 0.011, 0, 0], "C left in broken ligands by its first dose": [15, 15, 15, 16, 17, 17, 18], "at_150_°C_where_the_cycles_give_no_growth": {"left_on_each_nm2": {"O*": 14, "CCHC*": 4.8, "CHCCH*": 0.57}, "most_limiting_step": "None was found within a few cycles, but making CHCCH* → CHC* + CH* ten times faster both ways helps later. Over the last 20 of 200 more cycles the mean growth is 4.2e-06 with that haste, and 1e-06 without. No other step was followed so long."}}, "optB88-vdW": {"outcomes": {"50 to 125 °C": "no growth of Rh, with solid C favoured", "150 to 175 °C": "self-limited growth, with solid C favoured", "200 to 550 °C": "self-limited growth", "575 to 650 °C": "unlimited growth, with solid C favoured"}, "°C": [100, 150, 200, 250, 300, 350, 400], "Rh in a cycle": [0, 2.0, 2.7, 3.0, 3.1, 3.0, 1.9], "Rh from the precursor alone, with no sink for its carbon": [0.015, 0, 0, 0, 0, 0, 0.0091], "Rh from the precursor alone, if its residues can form solids, and its carbon graphite, with no barrier": [0.015, 0, 0, 0, 0.0079, 0, 0], "C left in broken ligands by its first dose": [7.2, 12, 13, 14, 14, 14, 14], "at_125_°C_where_the_cycles_give_no_growth": {"left_on_each_nm2": {"O*": 14, "RhO(Cp)*": 1.2, "RhO(CH2CHCHCH2)*": 1.1, "CHCCH*": 0.91}, "most_limiting_step": "The face is still slowly filling with C, of which the doses remove less than they bring."}}, "RPBE": {"outcomes": {"50 to 150 °C": "no growth of Rh, with solid C favoured", "175 to 200 °C": "self-limited growth, with solid C favoured", "225 to 375 °C": "self-limited growth", "400 °C": "no growth of Rh", "425 to 650 °C": "etching"}, "°C": [100, 150, 200, 250, 300, 350, 400], "Rh in a cycle": [0, 0.058, 0.72, 1.6, 1.5, 1.4, -0.062], "Rh from the precursor alone, with no sink for its carbon": [0, 0, 0, 0, 0, 0, 0], "Rh from the precursor alone, if its residues can form solids, and its carbon graphite, with no barrier": [0, 0, 0, 0.0086, 0, 0.059, 1.7], "C left in broken ligands by its first dose": [4.3, 8.5, 9.8, 11, 10, 8.9, 7.5], "at_150_°C_where_the_cycles_give_no_growth": {"left_on_each_nm2": {"O*": 7.9, "C*": 2.8, "CCHC*": 0.61, "CH*": 0.53}, "most_limiting_step": "CH* + O* → HCO*, in the dose and purge of O2. Its barrier on the bare face is 1.66 eV. Made ten times faster both ways, it raises the growth a few cycles later from 0.058 to 0.15, the most of 31 tried that pile up no residue. Over the last 20 of 200 more cycles the mean growth is 0.14 with that haste, and 0.058 without."}}, "rev-vdW-DF2, if every adsorbate crowds every other": {"50 to 300 °C": "no growth of Rh, with solid C favoured", "325 °C": "self-limited growth, with solid C favoured", "350 to 600 °C": "self-limited growth", "625 to 650 °C": "unlimited growth, with solid C favoured"}}, "one_simulated_cycle": {"about": "Cycle 3 of rev-vdW-DF2's simulation at 300 °C, on each nm². Only the largest amounts are given.", "doses": [{"dose": "Rh(CH2CHCHCH2)Cp", "gases_given_off_less_taken_up": {"H2(g)": 7.2, "CO2(g)": 3.6, "H2O(g)": 2.5, "Rh(CH2CHCHCH2)Cp(g)": -2.4, "CO(g)": 2.3, "CpH(g)": 0.1, "CH2CHCHCH2(g)": 0.055}, "left_after_its_purge": {"CCHC*": 3.3, "O*": 1.5, "CCHCHC*": 0.69, "CCHCHCHC*": 0.47}}, {"dose": "O2", "gases_given_off_less_taken_up": {"O2(g)": -22, "CO2(g)": 15, "H2O(g)": 2.7, "H2(g)": 0.33}, "left_after_its_purge": {"O*": 14}}, {"dose": "NH3", "gases_given_off_less_taken_up": {"O2(g)": 0.11}, "left_after_its_purge": {"O*": 13}}]}, "simulated_window_up_to_400_°C": {"rev-vdW-DF2": "175 to 400 °C", "r²SCAN+rVV10": "225 to 400 °C", "optB88-vdW": "200 to 400 °C", "RPBE": "225 to 375 °C", "agreement": "All have one, and share 225 to 375 °C.", "rev-vdW-DF2, if every adsorbate crowds every other": "350 to 400 °C", "rev-vdW-DF2, if the steps whose tops weren't found have no barrier": "175 to 400 °C", "what the precursor's own deposition leaves of each window if its carbon can also become graphite with no barrier": {"rev-vdW-DF2": "175 to 400 °C", "r²SCAN+rVV10": "225 to 400 °C", "optB88-vdW": "200 to 400 °C", "RPBE": "225 to 375 °C"}, "caveat": "Within rev-vdW-DF2's window, a long dose of the precursor by itself favours solid C. It might go on decomposing on that solid, which the model can't show, so a real window may end far lower.", "solids_within_a_cycle": "At 300 °C rev-vdW-DF2 favours solid C after Rh(CH2CHCHCH2)Cp, by 0.90 eV an atom; and RhO2 after O2, by 0.40 eV an atom; and RhO2 after NH3, by 0.39 eV an atom. The model keeps such atoms on top, for another dose to remove, so a real film may be less pure, or that solid.", "self-limited growth, without the window's other conditions": {"rev-vdW-DF2": "125 to 400 °C", "r²SCAN+rVV10": "175 to 400 °C", "optB88-vdW": "150 to 400 °C", "RPBE": "175 to 375 °C"}}}